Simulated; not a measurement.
{"material": "NiAl(110) on B-ended Ta₂B(001) (CuAl₂ structure)", "family": "metal films on borides", "design": {"metal": "NiAl(110)", "substrate": "Ta2B(001):B"}, "interface": "NiAl(110) on B-ended Ta₂B(001) (CuAl₂ structure)", "metal_structure": "caesium chloride", "model": "A clean film on a clean face, at 0 K. It is strained to a common cell with at least six of its atoms to a layer, and never to a smaller one or a multiple of that, even where the two lattices match, so it usually meets the face at many different sites. The work of adhesion is the work to part them, or twice the metal's surface energy if that is less. The contact angle follows from it by the Young–Dupré equation.", "method": "r²SCAN+rVV10 with PAW at 450 eV, in the DFT code. The learned potential PET-MAD searched for the face's reconstruction and the film's placing, and DFT relaxed the lowest that it found, with the ceramic's lower half held and the film's outer layers rigid. There is no dipole correction. Each material's crystal and surface energy, and an insulator's band edges, were calculated once beforehand, and aren't among this design's timed runs.", "check_against_measurements": {"summary": "The work of adhesion was compared with published wetting, mostly read at second hand (Samsonov 1973, Passerone 2006 and 2007, and others). Nearly all is of liquid drops, whose works were divided by 0.78, the median ratio of the liquids' measured tensions to the calculated surface energies. On 18 pairs, changes were 1.21 J/m² off, against 1.36 for predicting none. All 18 were calculated to wet fully, though 13 were measured at over 90°, perhaps on oxidised faces. Each value is then twice the metal's surface energy, whatever the substrate. With one disputed pair, Cu on TiB₂, the method is no better than predicting no change. The height is unchecked. Those pairs are all on TiB₂, ZrB₂ and HfB₂, so the other borides are unchecked, as are films of Sb, Bi and compounds.", "properties": {"work of adhesion": {"bar": "missed, with an error in a change of 1.21 J/m² where at most 0.45 was allowed, and 55% of signs right where 80% were needed", "least_change_taken_as_resolved": "1.3 J/m²"}}}, "warnings": ["This face's ending names its highest atoms, or an ionic crystal's highest cation, which needn't make up its whole outer plane.", "The film is perfectly ordered, and none of its elements is let gather at a face. Its contact angle is only formal."], "caution": "Some of these results are doubtful; see the notes after them.", "work_of_adhesion_J_per_m2": 3.62, "work_to_part_J_per_m2": 3.62, "work_to_part_before_sides_relax_J_per_m2": 4.28, "work_to_part_by_PET_MAD_J_per_m2": 3.04, "given_back_as_sides_relax_J_per_m2": {"film": 0.43, "ceramic": 0.23}, "contact_angle_degrees": 36, "metal_surface_energy_J_per_m2": 2.0, "ceramic_surface_energy_mean_of_both_faces_J_per_m2": 3.34, "first_layer_above_highest_ceramic_atom_angstrom": 1.57, "first_layer_to_nearest_ceramic_atom": {"Al–Ta": {"least_angstrom": 2.66, "mean_angstrom": 2.72, "film_atoms": 6, "film_atoms_near_the_least": 6, "near_means_within_angstrom": 0.35}, "Al–B": {"least_angstrom": 2.22, "mean_angstrom": 2.31, "film_atoms": 6, "film_atoms_near_the_least": 6, "near_means_within_angstrom": 0.35}, "Ni–Ta": {"least_angstrom": 2.63, "mean_angstrom": 2.75, "film_atoms": 6, "film_atoms_near_the_least": 6, "near_means_within_angstrom": 0.35}, "Ni–B": {"least_angstrom": 1.96, "mean_angstrom": 2.28, "film_atoms": 6, "film_atoms_near_the_least": 4, "near_means_within_angstrom": 0.35}}, "in_the_top_angstrom_of_a_cell_of_the_bare_face": "2 B and 4 Ta", "area_angstrom2": 66.7, "film_principal_strains": [0.0106, -0.0472], "angle_as_laid_between_film_shortest_in_plane_bond_and_face_shortest_repeat_degrees": 36.9, "k_mesh": [5, 2, 1], "crystals": ["Ta₂B is indexed in I4/mcm, with a = 5.775 Å, c = 4.853 Å, as DFT relaxed it. It started from the Crystallography Open Database's entry 1511330, which PET-MAD relaxed first.", "NiAl is indexed in Pm-3m, with a = 2.857 Å, as DFT relaxed it. It started from the Crystallography Open Database's entry 9008802, which PET-MAD relaxed first."], "structure_relaxed_by_PET_MAD": {"cell_angstrom": [[5.775, 0.0, 0.0], [0.0, 11.55, 0.0], [0.0, 0.0, 26.793]], "elements": ["Ta", "Ta", "Ta", "Ta", "Ta", "Ta", "Ta", "Ta", "B", "B", "B", "B", "Ta", "Ta", "Ta", "Ta", "Ta", "Ta", "Ta", "Ta", "B", "B", "B", "B", "Ta", "Ta", "Ta", "Ta", "Ta", "Ta", "Ta", "Ta", "B", "B", "B", "B", "Ta", "Ta", "Ta", "Ta", "Ta", "Ta", "Ta", "Ta", "B", "B", "B", "B", "Al", "Al", "Al", "Al", "Al", "Al", "Ni", "Ni", "Ni", "Ni", "Ni", "Ni", "Al", "Al", "Al", "Al", "Al", "Al", "Ni", "Ni", "Ni", "Ni", "Ni", "Ni", "Al", "Al", "Al", "Al", "Al", "Al", "Ni", "Ni", "Ni", "Ni", "Ni", "Ni", "Al", "Al", "Al", "Al", "Al", "Al", "Ni", "Ni", "Ni", "Ni", "Ni", "Ni"], "positions_angstrom": [[4.829, 1.934, 5.5], [4.829, 7.709, 5.5], [0.947, 3.842, 5.5], [0.947, 9.617, 5.5], [1.934, 0.948, 5.5], [1.934, 6.723, 5.5], [3.841, 4.83, 5.501], [3.841, 10.606, 5.501], [2.888, 2.888, 6.632], [2.888, 8.663, 6.632], [0.0, 0.001, 6.638], [0.0, 5.776, 6.638], [1.92, 4.808, 7.89], [1.92, 10.583, 7.89], [4.807, 3.856, 7.889], [4.807, 9.631, 7.889], [3.855, 0.968, 7.889], [3.855, 6.743, 7.889], [0.968, 1.92, 7.89], [0.968, 7.696, 7.89], [0.0, 0.0, 9.082], [0.0, 5.775, 9.082], [2.888, 2.888, 9.082], [2.888, 8.663, 9.082], [4.785, 1.927, 10.364], [4.802, 7.666, 10.344], [0.96, 3.869, 10.378], [0.972, 9.622, 10.304], [1.911, 1.002, 10.349], [1.9, 6.738, 10.361], [3.849, 4.793, 10.377], [3.858, 10.594, 10.304], [2.855, 2.872, 11.741], [2.906, 8.669, 11.589], [5.791, -0.005, 11.592], [5.75, 5.785, 11.735], [1.847, 4.776, 12.854], [2.013, 10.654, 12.622], [4.718, 3.893, 12.864], [4.908, 9.556, 12.616], [3.928, 0.951, 12.829], [3.816, 6.802, 12.813], [0.911, 1.868, 12.833], [1.054, 7.705, 12.828], [5.83, -0.155, 13.425], [5.724, 5.823, 13.61], [2.826, 2.837, 13.612], [2.949, 8.81, 13.439], [7.219, 6.234, 15.218], [7.167, 2.433, 15.38], [6.995, 9.912, 15.079], [10.038, 6.088, 15.337], [10.108, 2.364, 15.212], [9.889, 10.191, 15.098], [8.644, 8.061, 15.272], [8.646, 4.238, 15.26], [8.39, 0.469, 15.131], [5.483, 8.076, 15.098], [5.829, 4.32, 15.213], [5.744, 0.51, 15.274], [7.097, 8.135, 17.211], [7.157, 4.289, 17.284], [7.14, 0.415, 17.265], [10.03, 8.137, 17.259], [10.054, 4.269, 17.274], [9.983, 0.421, 17.212], [8.577, 6.204, 17.274], [8.615, 2.355, 17.283], [8.544, 10.031, 17.171], [5.717, 6.205, 17.271], [5.68, 2.348, 17.286], [5.66, 10.074, 17.169], [7.136, 6.202, 19.273], [7.136, 2.352, 19.273], [7.136, 10.053, 19.273], [10.024, 6.202, 19.273], [10.024, 2.352, 19.273], [10.024, 10.053, 19.273], [8.58, 8.128, 19.273], [8.58, 4.277, 19.273], [8.58, 0.427, 19.273], [5.692, 8.128, 19.273], [5.692, 4.277, 19.273], [5.692, 0.427, 19.273], [7.136, 8.128, 21.294], [7.136, 4.277, 21.294], [7.136, 0.427, 21.294], [10.024, 8.128, 21.294], [10.024, 4.277, 21.294], [10.024, 0.427, 21.294], [8.58, 6.202, 21.294], [8.58, 2.352, 21.294], [8.58, 10.053, 21.294], [5.692, 6.202, 21.294], [5.692, 2.352, 21.294], [5.692, 10.053, 21.294]]}, "structure_relaxed_by_DFT": {"cell_angstrom": [[5.775, 0.0, 0.0], [0.0, 11.55, 0.0], [0.0, 0.0, 26.793]], "elements": ["Ta", "Ta", "Ta", "Ta", "Ta", "Ta", "Ta", "Ta", "B", "B", "B", "B", "Ta", "Ta", "Ta", "Ta", "Ta", "Ta", "Ta", "Ta", "B", "B", "B", "B", "Ta", "Ta", "Ta", "Ta", "Ta", "Ta", "Ta", "Ta", "B", "B", "B", "B", "Ta", "Ta", "Ta", "Ta", "Ta", "Ta", "Ta", "Ta", "B", "B", "B", "B", "Al", "Al", "Al", "Al", "Al", "Al", "Ni", "Ni", "Ni", "Ni", "Ni", "Ni", "Al", "Al", "Al", "Al", "Al", "Al", "Ni", "Ni", "Ni", "Ni", "Ni", "Ni", "Al", "Al", "Al", "Al", "Al", "Al", "Ni", "Ni", "Ni", "Ni", "Ni", "Ni", "Al", "Al", "Al", "Al", "Al", "Al", "Ni", "Ni", "Ni", "Ni", "Ni", "Ni"], "positions_angstrom": [[4.829, 1.934, 5.5], [4.829, 7.709, 5.5], [0.947, 3.842, 5.5], [0.947, 9.617, 5.5], [1.934, 0.948, 5.5], [1.934, 6.723, 5.5], [3.841, 4.83, 5.501], [3.841, 10.606, 5.501], [2.888, 2.888, 6.632], [2.888, 8.663, 6.632], [0.0, 0.001, 6.638], [0.0, 5.776, 6.638], [1.92, 4.808, 7.89], [1.92, 10.583, 7.89], [4.807, 3.856, 7.889], [4.807, 9.631, 7.889], [3.855, 0.968, 7.889], [3.855, 6.743, 7.889], [0.968, 1.92, 7.89], [0.968, 7.696, 7.89], [0.0, 0.0, 9.082], [0.0, 5.775, 9.082], [2.888, 2.888, 9.082], [2.888, 8.663, 9.082], [4.796, 1.932, 10.335], [4.809, 7.667, 10.321], [0.964, 3.861, 10.357], [0.976, 9.621, 10.284], [1.92, 0.993, 10.323], [1.91, 6.728, 10.332], [3.852, 4.797, 10.356], [3.863, 10.588, 10.285], [2.861, 2.86, 11.707], [2.917, 8.666, 11.551], [5.803, -0.011, 11.55], [5.753, 5.79, 11.706], [1.838, 4.762, 12.852], [2.04, 10.652, 12.585], [4.715, 3.892, 12.853], [4.932, 9.547, 12.584], [3.944, 0.946, 12.795], [3.816, 6.793, 12.792], [0.92, 1.861, 12.804], [1.065, 7.7, 12.796], [5.852, -0.166, 13.424], [5.72, 5.831, 13.605], [2.83, 2.817, 13.608], [2.966, 8.814, 13.435], [7.197, 6.248, 15.206], [7.121, 2.473, 15.352], [6.925, 9.896, 15.008], [9.999, 6.088, 15.324], [10.089, 2.363, 15.2], [9.815, 10.235, 15.022], [8.623, 8.069, 15.254], [8.633, 4.241, 15.236], [8.294, 0.499, 15.02], [5.399, 8.077, 15.003], [5.789, 4.344, 15.209], [5.729, 0.521, 15.255], [7.064, 8.15, 17.168], [7.137, 4.299, 17.257], [7.118, 0.422, 17.226], [10.008, 8.151, 17.221], [10.03, 4.278, 17.248], [9.948, 0.427, 17.165], [8.551, 6.219, 17.264], [8.587, 2.363, 17.254], [8.513, 10.041, 17.119], [5.693, 6.214, 17.246], [5.658, 2.354, 17.272], [5.625, 10.086, 17.114], [7.114, 6.209, 19.242], [7.114, 2.359, 19.242], [7.114, 10.059, 19.242], [10.002, 6.209, 19.242], [10.002, 2.359, 19.242], [10.002, 10.059, 19.242], [8.558, 8.134, 19.242], [8.558, 4.284, 19.242], [8.558, 0.434, 19.242], [5.67, 8.134, 19.242], [5.67, 4.284, 19.242], [5.67, 0.434, 19.242], [7.114, 8.134, 21.262], [7.114, 4.284, 21.262], [7.114, 0.434, 21.262], [10.002, 8.134, 21.262], [10.002, 4.284, 21.262], [10.002, 0.434, 21.262], [8.558, 6.209, 21.262], [8.558, 2.359, 21.262], [8.558, 10.059, 21.262], [5.67, 6.209, 21.262], [5.67, 2.359, 21.262], [5.67, 10.059, 21.262]]}, "notes_on_the_results": {"warnings": ["The ceramic's top, from which the height is taken, is at its highest B, and 0.22 Å above the bare face's. Of the atoms in its outer 1 Å, 2 of 4 B have risen by 0.22 Å, 2 of 8 Ta have risen by 0.11 Å and 2 of 8 Ta have sunk by 0.15 Å. The rest have kept their heights within 0.1 Å."]}, "run_times": ["search of a film's placings with PET-MAD (96 atoms): 74 s on 16 vCPUs (AMD EPYC).", "r²SCAN+rVV10 relaxation of a slab, 5 runs (48 to 96 atoms): 52 to 214 s each on 16 vCPUs (AMD EPYC)."]}